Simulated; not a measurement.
{"material": "amorphous SiO₂/largely crystalline HfO₂ with an oxide layer of 75% Nb and 25% Ac", "family": "dipole layers between amorphous silica and largely crystalline hafnia", "design": {"dopant": "Ac", "codopant": "Nb", "share": 75}, "added_cations_1e14_per_cm2": {"Ac": 1.81, "Nb": 5.44}, "method": "Learned potentials made this structure. NEP89 quenched the two films, and PET-MAD relaxed them, and then, with every mass set to 25 u, melted the middle of the stack at 5000 K, held it at 3200 K for 4.5 ps, cooled it to 1400 K in 9 ps and then to 100 K, and relaxed it. r²SCAN at 500 eV (PAW, Γ point, dipole correction) then relaxed it for up to 12 steps, towards 0.12 eV/Å. Atoms tagged 0 stayed where the potentials put them, and those tagged 2 moved as one body. The undoped stacks' and crystalline oxides' values were calculated beforehand in the DFT code, with the same PAW files. A threshold shift is the vacuum step of a blank, which is the same stack with a layer of HfO₂, less this stack's.", "check_against_measurements": "This method missed its check: for six elements, differences between mean shifts were 0.32 V off, where 0.25 was allowed and predicting no change gives 0.44. That supports a large change's direction, and not its size. The other quantities are unchecked. No measured shift was compared for Ac. No measured shift was compared for Nb.", "limits": "There is no silicon channel, gate metal or fixed charge, and the layer was put at the interface by hand. The potentials have no explicit long-range electrostatics. PET-MAD's energies favour large dipoles more than r²SCAN's do, so it probably exaggerates differences between layers. The slab's free faces can set its gap. The melt's height is fixed by an assumed volume for each oxide, which the added thickness mostly repeats.", "note": "This is one small glass. Its step scatters from glass to glass by 0.6 to 1.2 V, depending on the layer, so only the mean of many is a prediction. A state's shares are as the DFT code divides it among the atoms, and another division would give other shares.", "zero_of_the_shifts": "The blank only adds HfO₂ to HfO₂, which should shift nothing, yet its vacuum step lies 0.26 ± 0.05 V from that of the stack with no layer, for an unknown cause. So the zero of these shifts is unsure by about that much, and those from the blank were mostly more negative than the measured ones. This layer's mean shift is negative from the blank and positive from the stack with no layer, so the calculation doesn't show which way it moves a threshold.", "threshold_shift_of_all_cells_V": {"mean": -0.181, "standard_error": 0.074, "cells": 128, "mean_from_the_stack_with_no_layer": 0.084}, "r2SCAN": {"vacuum_step_hafnia_less_silica_eV": -1.577, "slab_gap_eV": 3.127, "highest_filled_state_shares": {"Si": 0.01, "O": 0.95, "Hf": 0.02, "Nb": 0.01, "Ac": 0.02}, "lowest_empty_state_shares": {"Si": 0.01, "O": 0.32, "Hf": 0.04, "Nb": 0.63, "Ac": 0.0}, "threshold_shift_V": -0.028, "largest_force_left_eV_per_angstrom": 0.077, "dopants": {"Ac": {"effective_coordination_number": 6.24, "oxygen_bond_angstrom": 2.542, "share_of_its_oxygens_on_Si": 0.33, "share_of_its_oxygens_on_Hf": 0.67}, "Nb": {"effective_coordination_number": 5.16, "oxygen_bond_angstrom": 1.954, "share_of_its_oxygens_on_Si": 0.14, "share_of_its_oxygens_on_Hf": 0.71}}, "Si_O_Si_bridges": 44, "oxygens_on_one_Si": 8, "O_O_bonds": 0}, "structure_from_the_learned_potentials": {"cell_angstrom": [10.5, 10.5, 30.0], "elements": "Si Si O O Si O O Si O Si Si Si O O O O Si Si O O O O Si O O O O O Si O Si O O O O O Si O Si O Si O O O O O O O O O Si O Si Si Si Si O Si O O O O O Si Si O O O O O O Si O Hf O Hf O O O O O O O O O Hf O Hf Hf O O O O O O Hf Hf O Hf Hf O O O O O O Hf Hf O Hf Hf Hf O O Hf O Hf O O Hf O Hf O O Hf Hf O Hf O O O O O O Hf O O O O Hf O Hf O O O O Nb Ac Ac Nb O O O O O O O Nb O O O O Nb Nb O O O O Nb O", "tags": "01100001000110100010110101011010010101101011100000010111000111101101010122212111112121121221121211112112222111212221222222221211222111221122111111111111111111111111111111", "positions_angstrom": [[4.136, 7.156, 6.396], [7.465, 0.392, 11.446], [6.156, 5.302, 12.022], [8.192, 3.64, 8.714], [0.783, 10.255, 6.048], [3.46, 0.611, 9.08], [5.888, 6.121, 8.615], [3.922, 7.68, 12.07], [10.328, 5.417, 7.993], [1.398, 2.364, 6.542], [1.23, 7.497, 5.967], [4.902, 7.97, 14.63], [8.3, 9.608, 10.86], [1.045, 3.868, 6.118], [2.558, 2.818, 10.04], [9.166, 0.664, 8.913], [3.33, 0.616, 7.473], [4.938, 7.411, 9.012], [4.572, 6.92, 13.409], [4.761, 0.127, 6.934], [5.217, 0.807, 13.722], [8.25, 5.327, 13.532], [5.347, 4.935, 7.593], [3.342, 0.894, 11.71], [4.253, 4.158, 8.502], [6.262, 8.792, 14.38], [7.31, 9.97, 7.149], [1.174, 6.448, 10.035], [9.0, 8.154, 10.794], [4.71, 5.647, 6.277], [8.537, 3.131, 10.214], [0.608, 2.029, 7.923], [0.932, 1.259, 5.413], [1.114, 0.634, 10.168], [3.703, 7.352, 7.955], [3.649, 4.968, 11.167], [5.804, 9.42, 7.217], [5.09, 3.125, 10.899], [7.736, 5.57, 12.007], [8.168, 1.87, 6.768], [0.022, 1.474, 9.318], [9.794, 10.191, 6.644], [7.809, 0.537, 13.024], [7.709, 1.85, 10.756], [2.354, 7.446, 12.135], [0.265, 6.257, 5.524], [1.03, 7.616, 7.597], [5.348, 8.243, 6.149], [2.071, 10.156, 7.066], [5.714, 8.797, 8.721], [7.937, 3.423, 7.141], [10.096, 2.706, 10.255], [8.584, 0.428, 7.391], [2.628, 1.215, 10.316], [3.846, 3.786, 10.021], [0.964, 6.882, 11.596], [6.418, 3.913, 6.964], [10.377, 4.962, 6.431], [2.784, 7.264, 5.539], [4.537, 7.473, 10.588], [7.978, 7.044, 11.408], [8.449, 4.426, 11.141], [2.073, 3.706, 20.833], [0.256, 6.779, 8.762], [4.668, 0.193, 12.338], [3.4, 5.566, 16.24], [2.973, 2.084, 6.843], [9.464, 7.658, 9.291], [0.846, 8.879, 5.197], [0.451, 5.639, 12.466], [8.918, 4.305, 6.186], [4.886, 4.292, 12.077], [3.548, 0.359, 24.739], [10.168, 7.357, 23.276], [6.034, 2.108, 22.975], [8.516, 9.087, 20.689], [6.031, 5.606, 22.983], [4.678, 7.514, 21.095], [4.561, 2.359, 19.11], [9.978, 2.022, 19.513], [9.854, 0.275, 21.224], [3.426, 2.685, 16.252], [0.782, 9.105, 22.983], [5.929, 10.271, 16.36], [0.78, 5.608, 22.989], [5.875, 7.206, 19.461], [1.851, 1.989, 19.103], [2.255, 2.108, 24.367], [5.895, 3.918, 19.26], [8.796, 3.856, 24.744], [8.757, 2.112, 22.78], [1.889, 9.206, 19.222], [9.304, 4.184, 18.424], [3.51, 2.114, 22.783], [6.953, 8.625, 18.434], [10.167, 3.857, 23.272], [3.343, 2.078, 20.661], [0.501, 5.907, 15.428], [10.23, 4.797, 14.062], [8.362, 2.033, 20.685], [6.032, 9.106, 22.98], [1.36, 5.571, 19.543], [7.361, 3.822, 20.788], [3.508, 9.105, 22.787], [3.546, 3.857, 24.742], [8.754, 5.606, 22.787], [2.254, 5.606, 24.372], [0.676, 0.339, 19.682], [9.638, 6.612, 18.885], [3.274, 9.129, 20.743], [2.253, 9.106, 24.371], [9.791, 5.726, 17.024], [8.796, 0.36, 24.734], [8.795, 7.357, 24.746], [7.502, 9.105, 24.368], [7.407, 7.405, 20.865], [10.17, 0.357, 23.267], [6.355, 3.856, 24.793], [3.505, 5.606, 22.786], [7.504, 2.108, 24.364], [3.545, 7.356, 24.74], [4.92, 0.358, 23.269], [6.357, 0.359, 24.793], [1.105, 3.855, 24.799], [3.124, 5.486, 20.715], [7.502, 5.606, 24.37], [8.336, 6.841, 16.357], [8.582, 5.592, 20.512], [1.107, 0.358, 24.794], [1.105, 7.359, 24.803], [6.354, 7.358, 24.796], [4.233, 8.207, 18.444], [4.584, 0.224, 20.91], [7.39, 0.236, 20.534], [4.917, 3.857, 23.268], [8.756, 9.103, 22.785], [4.582, 3.884, 21.15], [2.085, 0.365, 21.095], [0.782, 2.109, 22.98], [4.917, 7.355, 23.27], [9.966, 4.05, 21.016], [7.217, 8.478, 16.343], [4.452, 5.584, 19.171], [7.057, 5.667, 19.123], [8.988, 4.211, 15.84], [2.138, 7.381, 20.922], [3.319, 7.314, 16.965], [6.195, 4.74, 15.153], [5.725, 0.374, 18.541], [2.275, 3.932, 15.95], [8.284, 9.881, 15.488], [7.344, 2.198, 18.814], [4.646, 3.893, 13.587], [10.373, 8.094, 11.666], [5.878, 0.098, 11.263], [7.228, 2.174, 15.503], [1.177, 3.456, 14.489], [0.681, 3.596, 19.367], [6.34, 3.916, 17.304], [1.571, 7.274, 17.578], [4.174, 9.174, 12.653], [3.482, 8.408, 15.423], [6.887, 0.466, 14.724], [8.326, 2.816, 17.111], [9.947, 9.17, 19.244], [10.002, 7.362, 21.15], [1.121, 4.048, 17.474], [5.495, 7.123, 15.988], [0.735, 7.526, 19.534], [9.451, 1.513, 17.036]]}, "structure_after_r2SCAN": {"cell_angstrom": [10.5, 10.5, 30.0], "elements": "Si Si O O Si O O Si O Si Si Si O O O O Si Si O O O O Si O O O O O Si O Si O O O O O Si O Si O Si O O O O O O O O O Si O Si Si Si Si O Si O O O O O Si Si O O O O O O Si O Hf O Hf O O O O O O O O O Hf O Hf Hf O O O O O O Hf Hf O Hf Hf O O O O O O Hf Hf O Hf Hf Hf O O Hf O Hf O O Hf O Hf O O Hf Hf O Hf O O O O O O Hf O O O O Hf O Hf O O O O Nb Ac Ac Nb O O O O O O O Nb O O O O Nb Nb O O O O Nb O", "tags": "01100001000110100010110101011010010101101011100000010111000111101101010122212111112121121221121211112112222111212221222222221211222111221122111111111111111111111111111111", "positions_angstrom": [[4.136, 7.156, 6.396], [7.423, 0.366, 11.357], [6.114, 5.2, 12.206], [8.192, 3.64, 8.714], [0.783, 10.255, 6.048], [3.46, 0.611, 9.08], [5.888, 6.121, 8.615], [3.915, 7.733, 12.072], [10.328, 5.417, 7.993], [1.398, 2.364, 6.542], [1.23, 7.497, 5.967], [4.95, 8.238, 14.459], [8.239, 9.559, 10.804], [1.045, 3.868, 6.118], [2.548, 2.821, 10.039], [9.166, 0.664, 8.913], [3.33, 0.616, 7.473], [4.938, 7.411, 9.012], [4.615, 6.996, 13.387], [4.761, 0.127, 6.934], [5.25, 0.953, 13.648], [8.314, 5.452, 13.458], [5.347, 4.935, 7.593], [3.308, 0.843, 11.699], [4.253, 4.158, 8.502], [6.396, 8.921, 14.196], [7.31, 9.97, 7.149], [1.237, 6.542, 9.997], [8.929, 8.1, 10.756], [4.71, 5.647, 6.277], [8.487, 3.088, 10.195], [0.608, 2.029, 7.923], [0.932, 1.259, 5.413], [1.106, 0.631, 10.158], [3.703, 7.352, 7.955], [3.615, 5.051, 11.108], [5.804, 9.42, 7.217], [4.978, 3.139, 11.028], [7.681, 5.548, 11.979], [8.168, 1.87, 6.768], [0.014, 1.475, 9.317], [9.794, 10.191, 6.644], [7.839, 0.634, 12.892], [7.601, 1.803, 10.604], [2.332, 7.579, 12.122], [0.265, 6.257, 5.524], [1.03, 7.616, 7.597], [5.348, 8.243, 6.149], [2.071, 10.156, 7.066], [5.714, 8.797, 8.721], [7.937, 3.423, 7.141], [10.05, 2.674, 10.283], [8.584, 0.428, 7.391], [2.614, 1.214, 10.306], [3.825, 3.806, 10.03], [0.978, 6.923, 11.558], [6.418, 3.913, 6.964], [10.377, 4.962, 6.431], [2.784, 7.264, 5.539], [4.536, 7.531, 10.595], [7.848, 6.991, 11.28], [8.337, 4.348, 11.154], [2.175, 3.976, 20.609], [0.256, 6.779, 8.762], [4.673, 0.248, 12.338], [3.526, 5.771, 16.111], [2.973, 2.084, 6.843], [9.441, 7.622, 9.271], [0.846, 8.879, 5.197], [0.547, 5.591, 12.313], [8.918, 4.305, 6.186], [4.716, 4.346, 12.159], [3.63, 0.633, 24.517], [10.25, 7.63, 23.053], [6.116, 2.381, 22.753], [8.608, 9.338, 20.45], [6.113, 5.88, 22.76], [4.748, 7.737, 20.903], [4.652, 2.621, 18.918], [10.095, 2.319, 19.377], [9.948, 0.511, 20.996], [3.453, 2.793, 16.166], [0.864, 9.379, 22.761], [5.986, 10.403, 16.162], [0.862, 5.881, 22.766], [5.982, 7.469, 19.286], [1.944, 2.256, 18.859], [2.337, 2.382, 24.145], [5.997, 4.17, 19.083], [8.878, 4.13, 24.522], [8.839, 2.386, 22.557], [1.962, 9.468, 18.992], [9.418, 4.441, 18.258], [3.592, 2.388, 22.561], [7.098, 8.86, 18.268], [10.249, 4.131, 23.05], [3.413, 2.34, 20.434], [0.58, 6.074, 15.175], [10.298, 4.84, 13.944], [8.454, 2.294, 20.488], [6.114, 9.38, 22.758], [1.455, 5.845, 19.341], [7.459, 4.087, 20.615], [3.59, 9.379, 22.564], [3.628, 4.13, 24.519], [8.836, 5.88, 22.565], [2.336, 5.879, 24.15], [0.749, 0.611, 19.434], [9.722, 6.88, 18.663], [3.369, 9.386, 20.493], [2.335, 9.379, 24.148], [9.933, 5.943, 16.83], [8.878, 0.633, 24.512], [8.877, 7.63, 24.523], [7.585, 9.379, 24.146], [7.492, 7.664, 20.685], [10.253, 0.631, 23.044], [6.437, 4.129, 24.571], [3.587, 5.88, 22.563], [7.586, 2.382, 24.142], [3.627, 7.63, 24.518], [5.002, 0.631, 23.047], [6.439, 0.632, 24.571], [1.187, 4.129, 24.577], [3.22, 5.774, 20.492], [7.584, 5.879, 24.148], [8.405, 6.982, 16.167], [8.688, 5.85, 20.302], [1.19, 0.632, 24.571], [1.187, 7.633, 24.581], [6.436, 7.631, 24.574], [4.317, 8.513, 18.336], [4.67, 0.492, 20.712], [7.486, 0.491, 20.33], [4.999, 4.13, 23.046], [8.839, 9.377, 22.563], [4.676, 4.18, 20.928], [2.168, 0.627, 20.841], [0.865, 2.382, 22.758], [4.999, 7.628, 23.047], [10.076, 4.358, 20.823], [7.326, 8.63, 16.186], [4.522, 5.875, 18.922], [7.136, 5.919, 18.942], [9.129, 4.376, 15.708], [2.214, 7.667, 20.713], [3.44, 7.512, 16.842], [6.192, 5.047, 15.006], [5.826, 0.609, 18.362], [2.448, 4.095, 15.7], [8.386, 10.062, 15.359], [7.423, 2.481, 18.668], [4.291, 4.121, 13.672], [10.278, 8.029, 11.667], [5.833, 0.048, 11.23], [7.331, 2.349, 15.358], [1.227, 3.509, 14.388], [0.799, 3.873, 19.126], [6.468, 4.152, 17.124], [1.656, 7.498, 17.382], [4.222, 9.209, 12.777], [3.549, 8.625, 15.317], [6.981, 0.629, 14.627], [8.393, 3.036, 16.948], [10.028, 9.432, 18.996], [10.088, 7.645, 20.928], [1.248, 4.324, 17.248], [5.553, 7.401, 15.887], [0.826, 7.803, 19.306], [9.484, 1.691, 16.984]]}, "run_times": ["melt and quench of 2 cells with the learned potential PET-MAD, 64 runs (170 atoms): 3,037 to 6,193 s each on 4 vCPUs (AMD EPYC, Intel Xeon).", "r²SCAN relaxation, 128 runs (170 atoms): 350 to 2,711 s each on 16 vCPUs (AMD EPYC, Intel Xeon).", "HSE06 single point, 4 runs (170 atoms): 1,071 to 3,193 s each on 16 vCPUs (AMD EPYC, Intel Xeon)."]}